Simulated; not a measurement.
{"formula": "C5H6MnN2O6", "space_group": "P2_1/c", "property": "relaxed structure and formation energy", "method": {"name": "r²SCAN+U+rVV10 (U = 1.7 eV on Mn)", "program": "dft", "known_error": "On molecular and organic crystals with hydrogen in our tests, none with a Hubbard U, it put 14 formation energies 0.1 eV per atom below their measured enthalpies, and made volumes 5% too small, on average. Its competing phases and elements may have used any of our builds. Put on one zero, their energies agreed within 0.13 meV per atom in nine of ten, but about one magnetic run in fifty ended in another state."}, "notes": ["The hull is built from a list of measured and predicted phases of these elements, in the same method. Most of those were relaxed by a learned potential and then loosely by DFT, which in a few left the potential's cell as it was.", "The energies of the metals with a U, and of O₂, F₂ and Cl₂, each have a shift that is fitted to measured formation enthalpies.", "The formation energy leaves out zero-point energy, which matters with so much hydrogen, and in our tests those of compounds rich in N–H bonds lay 0.06 to 0.19 eV per atom below their measured enthalpies.", "An organic compound can lie far above the hull and still keep, since its bonds change only over high barriers.", "The groups are judged by their atoms' distances, and leave out bonds to metals.", "A label such as C1 counts that element's sites, in the structure's order.", "Our list of phases has no other structure of this formula, so none was compared.", "In our tests on oxides of divalent Mn or Ni, the gap in r²SCAN with a U was mostly too narrow, by up to 1.8 eV.", "r²SCAN+U+rVV10 can choose the wrong magnetic order, or give one to a crystal that really has none."], "values": {"formation_energy_eV_per_atom": -0.836, "energy_above_hull_meV_per_atom": 146, "band_gap_eV": 2.86, "gap_is_direct": true, "least_direct_gap_eV": 2.86, "density_g_per_cm3": 2.14, "volume_Å3_per_atom": 9.49, "magnetic_order": "antiferromagnetic", "kind_of_order_is_decided_in_this_method": true, "net_moment_μB_per_formula_unit": 0.0, "covalent_groups_of_non_metals_per_formula_unit": {"C5H2N2O4": 1, "H2O": 2}, "dimensions_of_bonding": 1, "is_polar": false, "nearest_neighbours_Å": {"O–H": 0.98, "N–H": 1.02, "C–H": 1.08, "C–O": 1.25, "N–N": 1.32, "C–N": 1.34, "Mn–O": 2.13}, "neighbours": {"Mn": "5 O at 2.13 to 2.31 Å and 1 N at 2.20 Å [MnO₅N octahedron, angles 71 to 106°]", "C1 and C5": "2 O at 1.25 to 1.28 Å (126° apart) and 1 C at 1.48 Å", "C2 and C4": "1 N at 1.34 to 1.35 Å and 2 C at 1.39 to 1.48 Å", "C3": "1 H at 1.08 Å and 2 C at 1.39 and 1.40 Å (C–C–C 104°)", "O1": "1 C at 1.28 Å and 2 Mn at 2.13 and 2.31 Å", "O2": "1 C at 1.25 Å and 1 Mn at 2.16 Å (C–O–Mn 145°)", "O3 and O5": "2 H at 0.98 to 0.99 Å (105 to 110° apart) and 1 Mn at 2.14 to 2.22 Å", "O4 and O6": "1 C at 1.25 to 1.26 Å", "N1": "1 N at 1.32 Å, 1 C at 1.34 Å (N–N–C 106°) and 1 Mn at 2.20 Å", "N2": "1 H at 1.02 Å, 1 N at 1.32 Å and 1 C at 1.35 Å (N–N–C 112°)", "H1": "1 C at 1.08 Å", "H2, H3 and H5": "1 O at 0.99 Å, facing 1 O at 1.67 to 1.72 Å (O–H···O 166 to 169°)", "H4": "1 N at 1.02 Å, facing 1 O at 1.89 Å (N–H···O 143°)", "H6": "1 O at 0.98 Å, facing 1 O at 1.86 Å (O–H···O 165°)"}, "shortest_distances_of_other_pairs_Å": {"Mn–Mn": 3.72}, "lowest_mixture_of_other_formulas": [{"formula": "NH4CH2O2N", "space_group": "Ibam", "share_of_atoms": 0.275, "formation_energy_eV_per_atom": -0.74, "structure_is_from": "the Materials Project"}, {"formula": "MnCO3", "space_group": "R-3c", "share_of_atoms": 0.25, "formation_energy_eV_per_atom": -1.842, "structure_is_from": "the Materials Project"}, {"formula": "NH4HCO3", "space_group": "Pccn", "share_of_atoms": 0.25, "formation_energy_eV_per_atom": -0.981, "structure_is_from": "the Materials Project"}, {"formula": "C", "share_of_atoms": 0.125}, {"formula": "C3H3O3N3", "space_group": "C2/c", "share_of_atoms": 0.1, "formation_energy_eV_per_atom": -0.724, "structure_is_from": "the Materials Project"}], "energy_above_that_mixture_meV_per_atom": 146}, "measured": ["Measured at an unlisted temperature: a = 6.468 Å, b = 6.115 Å, c = 19.932 Å and β = 91.96° (King et al., Dalton transactions, 2004; COD 7013821). The relaxed volume is 3.7% smaller. In the measured cell, the relaxed fractional coordinates put every atom but H within 0.15 Å of its measured place, and every H within 0.34 Å. A measured place of H is often rough, above all where it was found with X-rays, which hardly see H and put it too near the atom that it is bonded to.", "Measured: volume 9.85 Å³/atom (293 K, diffraction)."], "structure": {"cell": {"a": 6.304, "b": 6.07, "c": 19.843, "beta": 91.52}, "sites": [["Mn", "4e", 0.0769, 0.1604, 0.2993], ["C", "4e", 0.1014, 0.6482, 0.3473], ["C", "4e", 0.1763, 0.5136, 0.4052], ["C", "4e", 0.2167, 0.5611, 0.4733], ["C", "4e", 0.2853, 0.1372, 1.001], ["C", "4e", 0.3473, 0.21, 0.0701], ["O", "4e", 0.0514, 0.5393, 0.2941], ["O", "4e", 0.0939, 0.6476, 0.8533], ["O", "4e", 0.2572, 0.6809, 0.1683], ["O", "4e", 0.3369, 0.0733, 0.1174], ["O", "4e", 0.3731, 0.1782, 0.2488], ["O", "4e", 0.4036, 0.0917, 0.5759], ["N", "4e", 0.2185, 0.1988, 0.8923], ["N", "4e", 0.2826, 0.2137, 0.4503], ["H", "4e", 0.1966, 0.7151, 0.4995], ["H", "4e", 0.2846, 0.6813, 0.6437], ["H", "4e", 0.3068, 0.5623, 0.1381], ["H", "4e", 0.3518, 0.0613, 0.4508], ["H", "4e", 0.3832, 0.1483, 0.2002], ["H", "4e", 0.5138, 0.1743, 0.2707]], "relaxed_in": "r²SCAN+U+rVV10 (U = 1.7 eV on Mn)", "before_relaxation": {"source": "a measured one from the Crystallography Open Database", "space_group": "P2_1/c", "cell": {"a": 6.468, "b": 6.115, "c": 19.932, "beta": 91.96}, "sites": [["Mn", "4e", 0.0763, 0.1546, 0.2996], ["C", "4e", 0.1053, 0.6418, 0.3452], ["C", "4e", 0.1793, 0.5094, 0.4038], ["C", "4e", 0.2183, 0.5569, 0.4715], ["C", "4e", 0.2845, 0.1379, 0.9996], ["C", "4e", 0.3443, 0.2097, 0.0695], ["O", "4e", 0.0544, 0.5316, 0.2929], ["O", "4e", 0.1001, 0.6566, 0.8506], ["O", "4e", 0.2441, 0.6781, 0.1656], ["O", "4e", 0.3308, 0.0741, 0.1158], ["O", "4e", 0.3669, 0.1554, 0.2497], ["O", "4e", 0.4023, 0.0953, 0.5754], ["N", "4e", 0.2204, 0.2017, 0.8911], ["N", "4e", 0.2836, 0.2132, 0.4498], ["H", "4e", 0.204, 0.695, 0.4953], ["H", "4e", 0.273, 0.723, 0.6463], ["H", "4e", 0.282, 0.587, 0.1386], ["H", "4e", 0.343, 0.084, 0.4507], ["H", "4e", 0.375, 0.145, 0.2091], ["H", "4e", 0.464, 0.162, 0.2663]]}}, "notes_on_the_results": {"notes": ["DFT reaches this structure both by itself and after a learned potential has taken the relaxation's first steps. No distortion of lower symmetry was looked for, except any that an order of spins or orbitals brings, so the crystal may be unstable against one.", "Through its 5 O and 1 N, Mn shares corners with 2 Mn (Mn–O–Mn 114°). That count leaves out C.", "The strongest bonds, judged by their lengths, form chains, and the shortest contact between those is O–H at 1.67 Å. Between atoms other than H it is O–O at 2.64 Å.", "The formation energy is relative to Mn's fitted energy, graphite, O₂'s fitted energy, N₂ molecules and H₂ molecules.", "Occupations of the d shells' natural orbitals, out of 1 for each spin, with U = 1.7 eV on Mn: Mn, majority 1.00 × 2, 0.99 × 3 and minority 0.09, 0.07, 0.02 × 3.", "The band gap is direct, at the zone-boundary point k = (0.5, 0, 0). Here k is in the reciprocal axes of the conventional cell."]}, "run_times": {"relaxation_and_ground_state": ["The learned potential PET-OMat, first guess at the structure, which DFT may not use (80 atoms): 31 s on 4 vCPUs (Intel Xeon).", "r²SCAN+U+rVV10 single point, 17 runs (spin-polarised): from 13 s (80 atoms, 12 k-points, light settings) to 38 s (160 atoms, 9 k-points, light settings) on 16 vCPUs (AMD EPYC), summing to 6.2 min.", "r²SCAN+U+rVV10 relaxation, 5 runs (80 atoms, spin-polarised): from 26 s (50 k-points, 2 steps) to 2.1 min (50 k-points, 5 steps) on 16 vCPUs (AMD EPYC), summing to 6.0 min.", "r²SCAN+U+rVV10 single point with band energies, 3 runs (80 atoms, 50 k-points, spin-polarised): from 76 s (bands at 17 k-points) to 97 s (bands at 65 k-points) on 16 vCPUs (AMD EPYC), summing to 4.4 min.", "Together these used 4.5 vCPU-hours."]}}